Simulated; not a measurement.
{"formula": "C16H18N2O3S", "space_group": "P-1", "property": "orbital make-up of the electronic states", "method": {"name": "r²SCAN+rVV10, with Löwdin's projections of the states", "program": "our DFT code", "known_error": "In our tests on 61 crystals, our DFT code and VASP agreed within 0.05 eV on a centre and 1 point on a share nine times in ten, but another choice of orbitals often changes a share by 10 to 60% of itself, and typically moves a centre by 0.1 eV, or by 0.3 for an early metal's d and 0.7 for a metal's p."}, "notes": ["Our DFT code projects the states on free atoms' orbitals, made orthogonal by Löwdin's method, and our own script averages over energy, so counts and shares are approximate.", "A shell's centre is the mean energy of the middle 80% of its filled states, over all its element's atoms, and its marks are the means around their 10% and 90% points. Its count includes its share of the bonds, so a formally empty shell has one too.", "What a shell has below the lowest energy that is counted, as in the 2s bands of N, O and F, is left out, so its count can be short.", "Energies are from the valence-band top, and states are counted down to −12 eV. A shell may have gaps between its marks, so its centre is a mean and needn't be a level. Weight in a distant band can pull a mark far out, and the centre too.", "The shares of the highest filled and the lowest empty state are means over any states that are degenerate with them. Those within 0.3 eV can differ, since a flatter band nearby can outweigh that state.", "The rest of the states lies in shells that aren't named, such as most elements' outer s, or in no orbital, as between the atoms.", "The remaining notes are on the crystal's structure and ground state.", "In a crystal of molecules, the gap in r²SCAN+rVV10 was typically 35 to 45% narrower than by G₀W₀ in our tests."], "structure": {"cell": {"a": 7.263, "b": 9.021, "c": 12.18, "alpha": 81.43, "beta": 72.8, "gamma": 74.11}, "sites": [["C", "2i", 0.0748, 0.0563, 0.1424], ["C", "2i", 0.1023, 0.9125, 0.2025], ["C", "2i", 0.1744, 0.0735, 0.0265], ["C", "2i", 0.2205, 0.5207, 0.8833], ["C", "2i", 0.2139, 0.3361, 0.3634], ["C", "2i", 0.2321, 0.7849, 0.1453], ["C", "2i", 0.2401, 0.4178, 0.6033], ["C", "2i", 0.2414, 0.4068, 0.7992], ["C", "2i", 0.2447, 0.479, 0.3926], ["C", "2i", 0.2531, 0.517, 0.4968], ["C", "2i", 0.2641, 0.6256, 0.2004], ["C", "2i", 0.274, 0.6731, 0.4769], ["C", "2i", 0.2904, 0.966, 0.4816], ["C", "2i", 0.3012, 0.947, 0.9672], ["C", "2i", 0.3289, 0.8028, 0.028], ["C", "2i", 0.4019, 0.9651, 0.8411], ["H", "2i", 0.0269, 0.8451, 0.8135], ["H", "2i", 0.0221, 0.8984, 0.292], ["H", "2i", 0.0762, 0.6036, 0.8961], ["H", "2i", 0.1146, 0.3547, 0.8213], ["H", "2i", 0.1161, 0.3605, 0.3068], ["H", "2i", 0.1492, 0.1864, 0.9802], ["H", "2i", 0.1526, 0.2729, 0.4427], ["H", "2i", 0.1617, 1.0016, 0.4467], ["H", "2i", 0.2331, 0.4619, 0.9667], ["H", "2i", 0.2883, 0.0535, 0.5349], ["H", "2i", 0.3372, 0.5833, 0.8519], ["H", "2i", 0.3206, 0.0663, 0.799], ["H", "2i", 0.3549, 0.2633, 0.3181], ["H", "2i", 0.3765, 0.3136, 0.7913], ["H", "2i", 0.4256, 0.9479, 0.4108], ["H", "2i", 0.4264, 0.7018, 0.9847], ["H", "2i", 0.4112, 0.8637, 0.7989], ["H", "2i", 0.4466, 1.0228, 0.1735], ["O", "2i", 0.2184, 0.2864, 0.6175], ["O", "2i", 0.2528, 0.4917, 0.6877], ["O", "2i", 0.2935, 0.5116, 0.1495], ["N", "2i", 0.2621, 0.6074, 0.3182], ["N", "2i", 0.281, 0.7263, 0.3693], ["S", "2i", 0.2824, 0.7915, 0.5746]], "relaxed_in": "r²SCAN+rVV10", "starting_structure": "a measured one from the Crystallography Open Database"}, "values": {"filled_shells": {"C 2p": {"electrons_per_atom": 2.7, "centre_eV": -4.97, "lower_mark_eV": -8.9, "upper_mark_eV": -1.6}, "H 1s": {"electrons_per_atom": 0.7, "centre_eV": -5.21, "lower_mark_eV": -9.6, "upper_mark_eV": -2.8}, "O 2p": {"electrons_per_atom": 4.5, "centre_eV": -4.02, "lower_mark_eV": -7.9, "upper_mark_eV": -1.3}, "N 2p": {"electrons_per_atom": 3.1, "centre_eV": -4.84, "lower_mark_eV": -9.8, "upper_mark_eV": -0.8}, "S 3p": {"electrons_per_atom": 3.9, "centre_eV": -2.73, "lower_mark_eV": -6.7, "upper_mark_eV": -0.1}}, "shares_within_0.3_eV_of_the_valence_band_top_percent": {"S 3p": 58, "N 2p": 22, "C 2p": 12, "H 1s": 4, "O 2p": 4, "the rest": 1}, "shares_within_0.3_eV_of_the_conduction_band_bottom_percent": {"C 2p": 71, "O 2p": 21, "N 2p": 2, "H 1s": 2, "S 3p": 1, "the rest": 4}, "shares_of_the_highest_filled_state_percent": {"S 3p": 63, "N 2p": 19, "C 2p": 10, "H 1s": 4, "O 2p": 3, "the rest": 1}, "shares_of_the_lowest_empty_state_percent": {"C 2p": 70, "O 2p": 21, "N 2p": 2, "H 1s": 2, "the rest": 4}}, "ground_state": {"method": "r²SCAN+rVV10", "program": "our DFT code", "energy_above_hull_meV_per_atom": 193, "magnetic_order": "none"}, "notes_on_the_results": {"notes": ["The remaining notes are on the crystal's structure and ground state.", "Its volume ends 8% smaller than in the measured structure from which it began. The calculation leaves out thermal and zero-point expansion."]}, "run_times": {"this_property": ["Our DFT code, r²SCAN+rVV10 single point with density of states (80 atoms, 36 k-points, 315-point k-mesh for the density of states): 6.0 min on 16 vCPUs (Intel Xeon)."]}}